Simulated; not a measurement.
{"formula": "LaCo2Al9", "space_group": "I4_1/amd", "property": "orbital make-up of the electronic states", "method": {"name": "r²SCAN, with Löwdin's projections of the states", "program": "our DFT code", "known_error": "In our tests on 61 crystals, our DFT code and VASP agreed within 0.05 eV on a centre and 1 point on a share nine times in ten, but another choice of orbitals often changes a share by 10 to 60% of itself, and typically moves a centre by 0.1 eV, or by 0.3 for an early metal's d and 0.7 for a metal's p."}, "notes": ["Our DFT code projects the states on free atoms' orbitals, made orthogonal by Löwdin's method, and our own script averages over energy, so counts and shares are approximate.", "A shell's centre is the mean energy of the middle 80% of its filled states, over all its element's atoms, and its marks are the means around their 10% and 90% points. Its count includes its share of the bonds, so a formally empty shell has one too.", "Energies are from the Fermi level, and states are counted down to −12 eV, or −17 for La 5d and Al 3p. A shell may have gaps between its marks, so its centre is a mean and needn't be a level. Weight in a distant band can pull a mark far out, and the centre too.", "Densities of states are of both spins, and are converged to about 5%, except beside narrow peaks and in dips. Those at the Fermi level are averaged over about 0.1 eV, so beside a steep edge they take in its tail.", "The rest of the states lies in shells that aren't named, such as most elements' outer s, or in no orbital, as between the atoms. Most metals' empty p shells aren't projected on, so their neighbours' counts and shares take in part of that weight.", "The d shell of La is wide enough to take in part of the neighbours' states, so its weight in the filled states and at the Fermi level can be too high.", "The f shell of La is empty in the free atom, so its count is mixed in from other states, and its weight in the filled states and at the Fermi level depends much on the projection.", "The remaining notes are on the crystal's structure and ground state.", "r²SCAN puts the magnetic metals Cr, Fe and Co too low in energy beside many of their compounds, so one that has been made can seem unstable, most of all where that element is among its competing phases."], "structure": {"origin_choice": 2, "cell": {"a": 10.519, "c": 6.892}, "sites": [["La", "4a", 0, 0.75, 0.125], ["Co", "8d", 0, 0, 0.5], ["Al", "4b", 0, 0.25, 0.375], ["Al", "32i", 0.1231, 0.0511, 0.1943]], "relaxed_in": "r²SCAN", "starting_structure": "a calculated one from the Alexandria database"}, "values": {"filled_shells": {"La 5d": {"electrons_per_atom": 2.4, "centre_eV": -2.7, "lower_mark_eV": -6.5, "upper_mark_eV": -0.3}, "La 4f": {"electrons_per_atom": 0.2, "centre_eV": -1.57, "lower_mark_eV": -4.4, "upper_mark_eV": -0.1}, "Co 3d": {"electrons_per_atom": 8.1, "centre_eV": -1.93, "lower_mark_eV": -3.5, "upper_mark_eV": -0.8}, "Al 3p": {"electrons_per_atom": 2.2, "centre_eV": -4.17, "lower_mark_eV": -8.5, "upper_mark_eV": -1.1}}, "states_at_the_fermi_level_per_eV_per_atom": 0.46, "mean_states_per_eV_per_atom_in_ranges_from_the_fermi_level": {"−1.5 to 0 eV": 0.51, "−0.3 to 0 eV": 0.43, "0 to 0.3 eV": 0.38, "0 to 1.5 eV": 0.46}, "shares_at_the_fermi_level_percent": {"Al 3p": 40, "Co 3d": 26, "La 5d": 12, "La 4f": 3, "the rest": 19}, "states_at_the_fermi_level_per_eV_per_atom_of_its_element": {"La 5d": 0.69, "La 4f": 0.18, "Co 3d": 0.7, "Al 3p": 0.24}}, "ground_state": {"method": "r²SCAN", "program": "our DFT code", "energy_above_hull_meV_per_atom": 31, "magnetic_order": "none"}, "notes_on_the_results": {"notes": ["Within 1.5 eV of the Fermi level the density of states, per eV and atom and averaged over about 0.1 eV, is highest (1.13) at the lower end of that range. Within 1.5 eV of the Fermi level it is lowest (0.27) at −0.75 eV.", "The remaining notes are on the crystal's structure and ground state.", "The crystal lies 31 meV per atom above another structure of this formula, one from Alexandria in space group P6/mmm."]}, "run_times": {"this_property": ["Our DFT code, r²SCAN single point with density of states (24 atoms, 6×6×6 k-mesh, 12×12×12 k-mesh for the density of states): 45 s on 16 vCPUs (Intel Xeon)."]}}